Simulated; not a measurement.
{"series": "On α-AlF₃(01-12) with one added AlF₃ unit, one Al atom takes one CF₃COO after another", "what_changes": "their number", "about": "These values are gathered from the members' own records, and the series may have further members that aren't given here. A pair of members is compared in the methods that have both. The methods disagree on it if two put it in opposite orders, each by more than any stated margin, and it's otherwise too close to tell if one is within that margin. Signs are counted likewise. A percentage is null where the mean size is within the margin. Agreement between methods doesn't show that they're right.", "quantities": [{"quantity": "the energy to take up the last ligand from its acid, in eV", "methods_and_checks": ["A model of a step in thermal atomic layer etching. Materials and reagents are varied systematically, so this pair needn't be a known or workable etch. Each value is the energy of its equation's right side less the left, so a large positive one is a very unfavourable step. What isn't in square brackets is a gas. Each gas is the one written molecule, though some would condense or form dimers, as those of Al and Ga do strongly. Plane-wave PAW DFT, with no zero-point terms. Learned potentials proposed the structures, r²SCAN+rVV10 converged them, and any other method is a single point on those. RPBE has no dispersion term, so can put a state that dispersion binds, as it does a large adsorbed molecule, far too high. This sort missed our check against the temperatures at which chlorosilanes and TiCl₄ begin to etch fluoride powders, which tests only an order. Over 17 cases, the energy of an atom's whole removal from one flat face in r²SCAN+rVV10 put 28 of 38 like pairs (74%) in the measured order, where the mark was 75% and chance gives 50%. Those cases rest on seven slabs, and no other ligand or sort of surface was tested. With two or more ligands on the atom, one search alone can miss a far lower form. "], "members": [{"member": "1", "note": "[surface] + CF₃COOH → [Al with 1 CF₃COO] + HF. With 1 CF₃COO, the Al atom has moved 4.6 Å from its site. By a learned potential, the surface with 1 CF₃COO on its Al atom and 1 F fewer is metastable by about 0.6 eV.", "r²SCAN+rVV10": -0.5, "HSE06-D3(BJ)": -0.5, "rev-vdW-DF2": -0.5, "RPBE": -0.12, "ωB97M-V": -0.56}, {"member": "2", "note": "[Al with 1 CF₃COO] + CF₃COOH → [Al with 2 CF₃COO] + HF. With 1 CF₃COO, the Al atom has moved 4.6 Å from its site. By a learned potential, the surface with 1 CF₃COO on its Al atom and 1 F fewer is metastable by about 0.6 eV.", "r²SCAN+rVV10": -0.61, "HSE06-D3(BJ)": -0.39, "rev-vdW-DF2": -0.36, "RPBE": 0.48, "ωB97M-V": -0.57}, {"member": "3", "note": "No reliable value was found."}], "agreement": {"margin": 0.03, "all methods but RPBE": {"on_each_member's_sign": {"agree": 2, "disagree": 0}, "on_each_pair's_order": {"agree": 0, "disagree": 1}}, "all methods": {"on_each_member's_sign": {"agree": 1, "disagree": 1}, "on_each_pair's_order": {"agree": 0, "disagree": 1}}, "HSE06-D3(BJ) against r²SCAN+rVV10": {"on_each_member's_sign": {"agree": 2, "disagree": 0}, "on_each_pair's_order": {"agree": 0, "disagree": 1}, "mean_difference": 0.11, "mean_absolute_difference_as_percent_of_the_mean_size": 19.8, "mean_absolute_difference_in_changes_between_members_as_percent_of_their_mean_size": 200.0}, "rev-vdW-DF2 against r²SCAN+rVV10": {"on_each_member's_sign": {"agree": 2, "disagree": 0}, "on_each_pair's_order": {"agree": 0, "disagree": 1}, "mean_difference": 0.125, "mean_absolute_difference_as_percent_of_the_mean_size": 22.5, "mean_absolute_difference_in_changes_between_members_as_percent_of_their_mean_size": 227.3}, "ωB97M-V against r²SCAN+rVV10": {"on_each_member's_sign": {"agree": 2, "disagree": 0}, "on_each_pair's_order": {"agree": 0, "disagree": 0, "too_close_to_tell": 1}, "mean_difference": -0.01, "mean_absolute_difference_as_percent_of_the_mean_size": 9.0, "mean_absolute_difference_in_changes_between_members_as_percent_of_their_mean_size": 90.9}, "RPBE against r²SCAN+rVV10": {"on_each_member's_sign": {"agree": 1, "disagree": 1}, "on_each_pair's_order": {"agree": 0, "disagree": 1}, "mean_difference": 0.735, "mean_absolute_difference_as_percent_of_the_mean_size": 132.4, "mean_absolute_difference_in_changes_between_members_as_percent_of_their_mean_size": 645.5}}}, {"quantity": "the energy for the atom to leave with its ligands, in eV", "methods_and_checks": ["A model of a step in thermal atomic layer etching. Materials and reagents are varied systematically, so this pair needn't be a known or workable etch. Each value is the energy of its equation's right side less the left, so a large positive one is a very unfavourable step. What isn't in square brackets is a gas. Each gas is the one written molecule, though some would condense or form dimers, as those of Al and Ga do strongly. Plane-wave PAW DFT, with no zero-point terms. Learned potentials proposed the structures, r²SCAN+rVV10 converged them, and any other method is a single point on those. RPBE has no dispersion term, so can put a state that dispersion binds, as it does a large adsorbed molecule, far too high. This sort missed our check against the temperatures at which chlorosilanes and TiCl₄ begin to etch fluoride powders, which tests only an order. Over 17 cases, the energy of an atom's whole removal from one flat face in r²SCAN+rVV10 put 28 of 38 like pairs (74%) in the measured order, where the mark was 75% and chance gives 50%. Those cases rest on seven slabs, and no other ligand or sort of surface was tested. With two or more ligands on the atom, one search alone can miss a far lower form. "], "members": [{"member": "1", "note": "[Al with 1 CF₃COO] → [vacancy] + AlF₂(CF₃COO). With 1 CF₃COO, the Al atom has moved 4.6 Å from its site. By a learned potential, the surface with 1 CF₃COO on its Al atom and 1 F fewer is metastable by about 0.6 eV.", "r²SCAN+rVV10": 3.78, "HSE06-D3(BJ)": 3.46, "rev-vdW-DF2": 3.2, "RPBE": 1.86, "ωB97M-V": 3.67}, {"member": "2", "note": "[Al with 2 CF₃COO] → [vacancy] + AlF(CF₃COO)₂.", "r²SCAN+rVV10": 4.54, "HSE06-D3(BJ)": 4.0, "rev-vdW-DF2": 3.76, "RPBE": 1.68, "ωB97M-V": 4.39}, {"member": "3", "note": "No reliable value was found."}], "agreement": {"margin": 0.03, "all methods but RPBE": {"on_each_member's_sign": {"agree": 2, "disagree": 0}, "on_each_pair's_order": {"agree": 1, "disagree": 0}}, "all methods": {"on_each_member's_sign": {"agree": 2, "disagree": 0}, "on_each_pair's_order": {"agree": 0, "disagree": 1}}, "HSE06-D3(BJ) against r²SCAN+rVV10": {"on_each_member's_sign": {"agree": 2, "disagree": 0}, "on_each_pair's_order": {"agree": 1, "disagree": 0}, "mean_difference": -0.43, "mean_absolute_difference_as_percent_of_the_mean_size": 10.3, "mean_absolute_difference_in_changes_between_members_as_percent_of_their_mean_size": 28.9}, "rev-vdW-DF2 against r²SCAN+rVV10": {"on_each_member's_sign": {"agree": 2, "disagree": 0}, "on_each_pair's_order": {"agree": 1, "disagree": 0}, "mean_difference": -0.68, "mean_absolute_difference_as_percent_of_the_mean_size": 16.3, "mean_absolute_difference_in_changes_between_members_as_percent_of_their_mean_size": 26.3}, "ωB97M-V against r²SCAN+rVV10": {"on_each_member's_sign": {"agree": 2, "disagree": 0}, "on_each_pair's_order": {"agree": 1, "disagree": 0}, "mean_difference": -0.13, "mean_absolute_difference_as_percent_of_the_mean_size": 3.1, "mean_absolute_difference_in_changes_between_members_as_percent_of_their_mean_size": 5.3}, "RPBE against r²SCAN+rVV10": {"on_each_member's_sign": {"agree": 2, "disagree": 0}, "on_each_pair's_order": {"agree": 0, "disagree": 1}, "mean_difference": -2.39, "mean_absolute_difference_as_percent_of_the_mean_size": 57.5, "mean_absolute_difference_in_changes_between_members_as_percent_of_their_mean_size": 123.7}}}, {"quantity": "the energy of the whole removal from this site, in eV", "methods_and_checks": ["A model of a step in thermal atomic layer etching. Materials and reagents are varied systematically, so this pair needn't be a known or workable etch. Each value is the energy of its equation's right side less the left, so a large positive one is a very unfavourable step. What isn't in square brackets is a gas. Each gas is the one written molecule, though some would condense or form dimers, as those of Al and Ga do strongly. Plane-wave PAW DFT, with no zero-point terms. Learned potentials proposed the structures, r²SCAN+rVV10 converged them, and any other method is a single point on those. RPBE has no dispersion term, so can put a state that dispersion binds, as it does a large adsorbed molecule, far too high. This sort missed our check against the temperatures at which chlorosilanes and TiCl₄ begin to etch fluoride powders, which tests only an order. Over 17 cases, the energy of an atom's whole removal from one flat face in r²SCAN+rVV10 put 28 of 38 like pairs (74%) in the measured order, where the mark was 75% and chance gives 50%. Those cases rest on seven slabs, and no other ligand or sort of surface was tested. With two or more ligands on the atom, one search alone can miss a far lower form. "], "members": [{"member": "1", "note": "[surface] + CF₃COOH → [vacancy] + AlF₂(CF₃COO) + HF.", "r²SCAN+rVV10": 3.28, "HSE06-D3(BJ)": 2.96, "rev-vdW-DF2": 2.7, "RPBE": 1.74, "ωB97M-V": 3.11}, {"member": "2", "note": "[surface] + 2 CF₃COOH → [vacancy] + AlF(CF₃COO)₂ + 2 HF.", "r²SCAN+rVV10": 3.42, "HSE06-D3(BJ)": 3.12, "rev-vdW-DF2": 2.9, "RPBE": 2.04, "ωB97M-V": 3.26}, {"member": "3", "note": "[surface] + 3 CF₃COOH → [vacancy] + Al(CF₃COO)₃ + 3 HF.", "r²SCAN+rVV10": 3.44, "HSE06-D3(BJ)": 3.15, "rev-vdW-DF2": 2.97, "RPBE": 2.29, "ωB97M-V": 3.27}], "agreement": {"margin": 0.03, "all methods but RPBE": {"on_each_member's_sign": {"agree": 3, "disagree": 0}, "on_each_pair's_order": {"agree": 2, "disagree": 0, "too_close_to_tell": 1}}, "all methods": {"on_each_member's_sign": {"agree": 3, "disagree": 0}, "on_each_pair's_order": {"agree": 2, "disagree": 0, "too_close_to_tell": 1}}, "HSE06-D3(BJ) against r²SCAN+rVV10": {"on_each_member's_sign": {"agree": 3, "disagree": 0}, "on_each_pair's_order": {"agree": 2, "disagree": 0, "too_close_to_tell": 1}, "mean_difference": -0.303, "mean_absolute_difference_as_percent_of_the_mean_size": 9.0, "mean_absolute_difference_in_changes_between_members_as_percent_of_their_mean_size": 18.7}, "rev-vdW-DF2 against r²SCAN+rVV10": {"on_each_member's_sign": {"agree": 3, "disagree": 0}, "on_each_pair's_order": {"agree": 2, "disagree": 0, "too_close_to_tell": 1}, "mean_difference": -0.523, "mean_absolute_difference_as_percent_of_the_mean_size": 15.5, "mean_absolute_difference_in_changes_between_members_as_percent_of_their_mean_size": 68.7}, "ωB97M-V against r²SCAN+rVV10": {"on_each_member's_sign": {"agree": 3, "disagree": 0}, "on_each_pair's_order": {"agree": 2, "disagree": 0, "too_close_to_tell": 1}, "mean_difference": -0.167, "mean_absolute_difference_as_percent_of_the_mean_size": 4.9, "mean_absolute_difference_in_changes_between_members_as_percent_of_their_mean_size": 6.2}, "RPBE against r²SCAN+rVV10": {"on_each_member's_sign": {"agree": 3, "disagree": 0}, "on_each_pair's_order": {"agree": 2, "disagree": 0, "too_close_to_tell": 1}, "mean_difference": -1.36, "mean_absolute_difference_as_percent_of_the_mean_size": 40.1, "mean_absolute_difference_in_changes_between_members_as_percent_of_their_mean_size": 243.7}}}, {"quantity": "the energy of the whole removal from the bulk crystal, in eV", "methods_and_checks": ["A model of a step in thermal atomic layer etching. Materials and reagents are varied systematically, so this pair needn't be a known or workable etch. Each value is the energy of its equation's right side less the left, so a large positive one is a very unfavourable step. What isn't in square brackets is a gas. Each gas is the one written molecule, though some would condense or form dimers, as those of Al and Ga do strongly. Plane-wave PAW DFT, with no zero-point terms. Learned potentials proposed the structures, r²SCAN+rVV10 converged them, and any other method is a single point on those. RPBE has no dispersion term, so can put a state that dispersion binds, as it does a large adsorbed molecule, far too high. This sort missed our check against the temperatures at which chlorosilanes and TiCl₄ begin to etch fluoride powders, which tests only an order. Over 17 cases, the energy of an atom's whole removal from one flat face in r²SCAN+rVV10 put 28 of 38 like pairs (74%) in the measured order, where the mark was 75% and chance gives 50%. Those cases rest on seven slabs, and no other ligand or sort of surface was tested. With two or more ligands on the atom, one search alone can miss a far lower form. "], "members": [{"member": "1", "note": "[Al's share of the crystal] + CF₃COOH → AlF₂(CF₃COO) + HF.", "r²SCAN+rVV10": 3.19, "HSE06-D3(BJ)": 2.91, "rev-vdW-DF2": 2.68, "RPBE": 1.74, "ωB97M-V": 3.05}, {"member": "2", "note": "[Al's share of the crystal] + 2 CF₃COOH → AlF(CF₃COO)₂ + 2 HF.", "r²SCAN+rVV10": 3.34, "HSE06-D3(BJ)": 3.06, "rev-vdW-DF2": 2.88, "RPBE": 2.04, "ωB97M-V": 3.2}, {"member": "3", "note": "[Al's share of the crystal] + 3 CF₃COOH → Al(CF₃COO)₃ + 3 HF.", "r²SCAN+rVV10": 3.35, "HSE06-D3(BJ)": 3.1, "rev-vdW-DF2": 2.95, "RPBE": 2.29, "ωB97M-V": 3.21}], "agreement": {"margin": 0.03, "all methods but RPBE": {"on_each_member's_sign": {"agree": 3, "disagree": 0}, "on_each_pair's_order": {"agree": 2, "disagree": 0, "too_close_to_tell": 1}}, "all methods": {"on_each_member's_sign": {"agree": 3, "disagree": 0}, "on_each_pair's_order": {"agree": 2, "disagree": 0, "too_close_to_tell": 1}}, "HSE06-D3(BJ) against r²SCAN+rVV10": {"on_each_member's_sign": {"agree": 3, "disagree": 0}, "on_each_pair's_order": {"agree": 2, "disagree": 0, "too_close_to_tell": 1}, "mean_difference": -0.27, "mean_absolute_difference_as_percent_of_the_mean_size": 8.2, "mean_absolute_difference_in_changes_between_members_as_percent_of_their_mean_size": 18.7}, "rev-vdW-DF2 against r²SCAN+rVV10": {"on_each_member's_sign": {"agree": 3, "disagree": 0}, "on_each_pair's_order": {"agree": 2, "disagree": 0, "too_close_to_tell": 1}, "mean_difference": -0.457, "mean_absolute_difference_as_percent_of_the_mean_size": 13.9, "mean_absolute_difference_in_changes_between_members_as_percent_of_their_mean_size": 68.7}, "ωB97M-V against r²SCAN+rVV10": {"on_each_member's_sign": {"agree": 3, "disagree": 0}, "on_each_pair's_order": {"agree": 2, "disagree": 0, "too_close_to_tell": 1}, "mean_difference": -0.14, "mean_absolute_difference_as_percent_of_the_mean_size": 4.3, "mean_absolute_difference_in_changes_between_members_as_percent_of_their_mean_size": 0.0}, "RPBE against r²SCAN+rVV10": {"on_each_member's_sign": {"agree": 3, "disagree": 0}, "on_each_pair's_order": {"agree": 2, "disagree": 0, "too_close_to_tell": 1}, "mean_difference": -1.27, "mean_absolute_difference_as_percent_of_the_mean_size": 38.6, "mean_absolute_difference_in_changes_between_members_as_percent_of_their_mean_size": 243.7}}}]}